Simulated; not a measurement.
{"formula": "Na2BaTi2Si4O14", "space_group": "Ima2", "property": "dielectric response", "method": {"name": "r²SCAN perturbation theory, at 0 K", "program": "dft"}, "notes": ["The indices and the reflectance, at normal incidence, hold well below the gap and above the vibrations, and the polarisability is by Clausius and Mossotti's relation. A single permittivity is a mean over directions, and the single index and the reflectance follow from the mean electronic permittivity. The principal indices are listed lowest first, and the birefringence is their spread.", "Tensors have x along a and y in the plane of a and b, and a Born tensor is that of the atom at its site's listed position, with a row for each direction of the field. An element's sites are numbered in the structure's order.", "The listed frequencies are harmonic, at Γ and transverse, with each degenerate set given once, and a negative one is imaginary. Stability away from Γ wasn't calculated.", "The remaining notes are on the crystal's structure and ground state.", "In a wide-gap oxide of Ti, V, Nb, Ta, Mo or W, the gap in r²SCAN is typically 0 to 15% below the measured edge of absorption, by our tests."], "values": {"static_permittivity": null, "electronic_permittivity": 3.09, "ionic_permittivity": null, "refractive_index": 1.76, "principal_refractive_indices": [1.745, 1.753, 1.779], "birefringence": 0.033, "reflectance_below_the_gap": 0.076, "electronic_polarisability_Å3_per_formula_unit": 28.8, "static_permittivity_tensor": null, "electronic_permittivity_tensor": [[3.05, 0, 0], [0, 3.07, 0], [0, 0, 3.16]], "born_charges_e": [{"site": "Na1", "mean": 1.06, "tensor": [[1.17, -0.07, 0], [-0.11, 0.8, 0], [0, 0, 1.21]]}, {"site": "Na2", "mean": 1.16, "tensor": [[1.08, 0, 0], [0, 1.17, 0.02], [0, 0.07, 1.22]]}, {"site": "Ba", "mean": 2.71, "tensor": [[2.05, 0, 0], [0, 3.2, 0.02], [0, 0.06, 2.87]]}, {"site": "Ti1", "mean": 4.48, "tensor": [[4.44, 0, 0], [0, 4.16, 0.56], [0, 0.14, 4.83]]}, {"site": "Ti2", "mean": 4.73, "tensor": [[4.75, 0, 0], [0, 4.5, 0.11], [0, 0.16, 4.93]]}, {"site": "Si1", "mean": 3.44, "tensor": [[3.67, -0.59, -0.24], [0.01, 3.62, 0.23], [0.04, -0.17, 3.02]]}, {"site": "Si2", "mean": 3.57, "tensor": [[3.7, -0.64, 0.29], [0.01, 3.66, -0.28], [0.06, 0.13, 3.34]]}, {"site": "O1", "mean": -1.94, "tensor": [[-0.89, 0, 0], [0, -1.09, -0.26], [0, -0.14, -3.84]]}, {"site": "O2", "mean": -2.12, "tensor": [[-1.06, 0, 0], [0, -1.33, -0.36], [0, -0.27, -3.97]]}, {"site": "O3", "mean": -1.88, "tensor": [[-1.3, 0.2, -0.01], [0.05, -1.2, 0], [-0.01, -0.04, -3.16]]}, {"site": "O4", "mean": -1.93, "tensor": [[-1.49, -0.01, 0.01], [0.01, -3.07, 0.35], [0.01, 0.57, -1.23]]}, {"site": "O5", "mean": -2.06, "tensor": [[-2.53, 1.38, -0.34], [1.12, -2.39, 0.3], [-0.34, 0.34, -1.27]]}, {"site": "O6", "mean": -2.01, "tensor": [[-2.44, 1.25, 0.03], [1.03, -2.28, -0.03], [-0.02, 0.02, -1.32]]}, {"site": "O7", "mean": -2.06, "tensor": [[-2.68, 0.38, 0.11], [0.45, -2.01, 0.06], [0.21, 0.12, -1.5]]}, {"site": "O8", "mean": -2.09, "tensor": [[-2.72, 0.41, -0.28], [0.45, -2.04, 0.18], [-0.34, 0.16, -1.52]]}], "infrared_active_frequencies_cm-1": [-80, 72, 77, 79, 82, 90, 92, 98, 102, 105, 107, 112, 113, 116, 120, 126, 129, 146, 149, 161, 161, 167, 193, 202, 208, 211, 216, 217, 225, 230, 244, 244, 246, 254, 260, 265, 267, 276, 279, 290, 298, 301, 302, 304, 313, 322, 325, 327, 331, 334, 352, 359, 366, 367, 369, 378, 393, 399, 401, 409, 414, 416, 432, 435, 445, 458, 474, 478, 488, 495, 502, 505, 523, 558, 565, 598, 630, 657, 691, 704, 718, 720, 750, 775, 860, 861, 887, 936, 938, 947, 948, 956, 981, 999, 999, 1004, 1014, 1048, 1054, 1059, 1091, 1166, 1183, 1190], "permittivity_that_each_adds": null, "other_optical_frequencies_cm-1": [-75, 73, 113, 125, 148, 163, 167, 186, 215, 235, 269, 302, 306, 321, 332, 360, 376, 392, 412, 465, 504, 532, 546, 684, 702, 908, 917, 965, 979, 1059, 1187], "highest_polar_longitudinal_frequency_cm-1": 1235}, "measured": ["Measured: refractive index 1.732 (batisite, at 589 nm, middle principal value).", "Measured: refractive index 1.727 (batisite, at 589 nm, least principal value)."], "structure": {"cell": {"a": 10.413, "b": 13.918, "c": 8.1}, "sites": [["Na", "4a", 0, 0, 0], ["Na", "4b", 0.25, 0.1509, 0.0064], ["Ba", "4b", 0.25, 0.7489, 0.5015], ["Ti", "4b", 0.25, 0.5316, 0.7725], ["Ti", "4b", 0.25, 0.5333, 0.2747], ["Si", "8c", 0.0297, 0.1445, 0.2962], ["Si", "8c", 0.0298, 0.1452, 0.6925], ["O", "4b", 0.25, 0.5343, 0.9838], ["O", "4b", 0.25, 0.5474, 0.4856], ["O", "8c", 0.0367, 0.1409, 0.4943], ["O", "8c", 0.0892, 0.2492, 0.2422], ["O", "8c", 0.1173, 0.0659, 0.7809], ["O", "8c", 0.1192, 0.0647, 0.2121], ["O", "8c", 0.1188, 0.6387, 0.7383], ["O", "8c", 0.1191, 0.6405, 0.2478]], "relaxed_in": "r²SCAN", "starting_structure": "a calculated one from the Materials Project"}, "ground_state": {"method": "r²SCAN", "program": "dft", "energy_above_hull_meV_per_atom": 15, "magnetic_order": "none"}, "notes_on_the_results": {"notes": ["The static permittivity is too unsure to count as a result. A vibration at Γ is imaginary, at 80i cm⁻¹, so in r²SCAN the crystal would distort, unless zero-point motion or heat holds it. The ions' response holds only at a minimum. Moving the atoms along the vibration at 80i cm⁻¹ would lower the space group to Cm. From the electrons and the real vibrations alone, the static permittivity would be 11.8 along a, 13.0 along b and 8.69 along c, with a mean of 11.1.", "The lowest optical vibration's kinetic energy is 93% O, and the highest one's 82% O and 17% Si.", "By site, the lowest vibration's kinetic energy is 44% O3 and 35% O4."], "on_the_method": {"known_error": "In our tests against measurements, in r²SCAN, electronic permittivities under 5, in transition metals' compounds, were typically 10% off (4 crystals)."}}, "run_times": {"this_property": ["r²SCAN DFPT Γ-point phonons, permittivity and Born charges with their ground state (46 atoms, 3×3×3 k-mesh, further k-points of its own for the field's response): 7.5 min on 16 vCPUs (Intel Xeon)."]}}